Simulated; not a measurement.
{"formula": "CsRbHgBr4", "space_group": "P2_1/m", "property": "band gap", "method": {"name": "HSE06, without phonons or spin–orbit coupling, but for the values that name the coupling", "program": "dft", "known_error": "In our tests on 150 semiconductors to which it gave 1 to 4 eV, HSE06 missed the measured gap by 0.3 eV on average, and was up to about 1 eV too narrow in ionic ones."}, "notes": ["The change that spin–orbit coupling makes to the gap is from HSE06 made self-consistent with it.", "In our tests on 16 gaps under 4 eV, HSE06 with the coupling was 0.2 eV narrower than measured on average, and it can be 1 eV narrower in an ionic crystal."], "values": {"band_gap_eV": 3.39, "gap_type": "direct", "valence_top_at": "Γ", "conduction_bottom_at": "Γ", "least_direct_gap_eV": 3.39, "band_gap_with_spin_orbit_eV": 3.32, "least_direct_gap_with_spin_orbit_eV": 3.32}, "structure": {"cell": {"a": 7.048, "b": 7.673, "c": 10.414, "beta": 111.94}, "sites": [["Cs", "2e", 0.2076, 0.25, 0.4144], ["Rb", "2e", 0.3057, 0.25, 0.9628], ["Hg", "2e", 0.6949, 0.25, 0.7863], ["Br", "2e", 0.9167, 0.25, 0.6369], ["Br", "2e", 0.8821, 0.25, 0.059], ["Br", "4f", 0.4447, 0.519, 0.7305]], "relaxed_in": "r²SCAN+rVV10", "starting_structure": "a calculated one from the Alexandria database"}, "ground_state": {"method": "r²SCAN+rVV10", "program": "dft", "energy_above_hull_meV_per_atom": 7, "band_gap_eV": 2.66, "band_gap_with_spin_orbit_eV": 2.6, "magnetic_order": "none"}, "run_times": {"this_property": ["HSE06 single point with band energies (14 atoms, 24 k-points, bands at 3 k-points): 21 s on 32 vCPUs (Intel Xeon).", "HSE06 single point (14 atoms, 12 k-points): 22 s on 16 vCPUs (Intel Xeon).", "HSE06+SOC single point (14 atoms, 12 k-points): 2.3 min on 16 vCPUs (Intel Xeon).", "Together these used 53 vCPU-minutes."]}}